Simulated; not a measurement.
{"series": "Permittivity and gap: perovskite SrTiO₃ with 2 M for Sr and 2 Al for Ti in 8 formula units, with its cations in a quasi-random order, stress-free", "what_changes": "M", "about": "These values are gathered from the members' own records, and the series may have further members that aren't given here. A pair of members is compared in the methods that have both. The methods disagree on it if two put it in opposite orders, each by more than any stated margin, and it's otherwise too close to tell if one is within that margin. Signs are counted likewise. A percentage is null where the mean size is within the margin. Agreement between methods doesn't show that they're right.", "quantities": [{"quantity": "1000 over the mean static permittivity", "methods_and_checks": ["DFT in VASP at 0 K, in small ordered cells, from structures that the learned potential PET-MAD proposed. Each functional has its own relaxations. A ferroelectric cell's permittivity is that of one frozen domain. So a dopant or strain that makes it more polar can lower it here, and yet raise it at room temperature, by bringing the Curie point nearer. No such permittivity has a check against measurements. Of the checks against measurements that bear on such cells, r²SCAN+rVV10 passed 2 and missed 3, as the members' records say. It missed the check of changes with doping and alloying. A doped cell is one arrangement in one shape of cell, either of which can decide the sign of a change. Undoped SrTiO₃ is slightly ferroelectric here in r²SCAN+rVV10 and PBEsol, but not in the LDA, so a change that undoes this can raise its permittivity. The real crystal isn't polar even when cold, because of its ions' quantum motion, which is left out here."], "agreement": {"margin": 0.4, "all methods": {"on_each_pair's_order": {"agree": 2, "disagree": 1}}}}, {"quantity": "the permittivity between fields of ±1 MV/cm along the most polarisable axis", "methods_and_checks": ["DFT in VASP at 0 K, in small ordered cells, from structures that the learned potential PET-MAD proposed. Each functional has its own relaxations. Of the checks against measurements that bear on such cells, r²SCAN+rVV10 passed none and missed 1, as the members' records say. A doped cell is one arrangement in one shape of cell, either of which can decide the sign of a change."], "agreement": {"margin": 3.3, "all methods": {"on_each_pair's_order": {"agree": 2, "disagree": 0, "too_close_to_tell": 1}}}}, {"quantity": "the gap, in eV", "methods_and_checks": ["DFT in VASP at 0 K, in small ordered cells, from structures that the learned potential PET-MAD proposed. Each functional has its own relaxations, but for the hybrids and any G₀W₀, which are on the r²SCAN+rVV10 structures. Of the checks against measurements that bear on such cells, HSE06 passed 1 and missed none, as the members' records say. A doped cell is one arrangement in one shape of cell, either of which can decide the sign of a change."], "agreement": {"margin": 0.02, "all methods": {"on_each_pair's_order": {"agree": 3, "disagree": 0}}}}]}